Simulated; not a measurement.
{"formula": "SrRhSn5", "space_group": "P4/mmm", "property": "optical response and colour of a metal", "method": {"name": "r²SCAN", "program": "dft", "known_error": "In our tests on 21 metals, its reflectance near 633 nm missed the measured one by 4 percentage points in the median, but by 19 to 28 in copper, TiN and AuAl₂, and in an earlier test by 38 in VN."}, "notes": ["The spectrum is that of independent particles, without local fields or spin–orbit coupling. The free electrons' damping isn't calculated, but taken as 0.1 eV. The transitions between bands are smeared by 0.1 eV, and their lifetimes, which would smooth peaks and dips, are left out.", "A reflectance is a flat surface's at normal incidence, and the colour is that of its mirror reflection in daylight. They and ε are means over polarisations. The film is free-standing and has that mean ε, and the sunlight is AM1.5G. The sphere is far smaller than the wavelength, and a value for a range is a mean over photon energy. The dip is the lowest clear local minimum from 390 to 750 nm, and its place is only rough.", "The lowest plasmon is taken as the first energy at which ε₁ rises through zero with an ε₂ under 2, or under 5 if that zero is sharp. The strongest peak of energy loss can lie far higher. Over 8 eV ε₁ often grazes zero, so the plasmon can be many eV wide, and another zero could have counted. Its energy hasn't been tested against measurement.", "The remaining notes are on the crystal's structure and ground state.", "r²SCAN puts grey tin, the reference for Sn, about 0.1 eV per atom too far below white tin, the metal (against the real difference in Mehl et al., arXiv:2010.07168). So a metal's formation energy can be about 0.1 eV too high for each Sn atom, as our fit to measured intermetallics also finds, with a wide scatter. That changes its energy above the hull only where elemental Sn is a competing phase."], "structure": {"cell": {"a": 4.733, "c": 7.864}, "sites": [["Sr", "1a", 0, 0, 0], ["Rh", "1b", 0, 0, 0.5], ["Sn", "1c", 0.5, 0.5, 0], ["Sn", "4i", 0, 0.5, 0.3095]], "relaxed_in": "r²SCAN", "starting_structure": "a calculated one from the Alexandria database"}, "values": {"unscreened_plasma_energy_of_free_electrons_eV": 4.0, "least_unscreened_plasma_energy_over_polarisations_eV": 3.74, "polarisation_of_plasmon_and_onset": "none, as they are those of the mean ε", "lowest_plasmon_eV": 13.4, "interband_onset_eV": null, "reflectance_percent": {"450 nm": 62, "550 nm": 62, "633 nm": 63, "650 nm": 64}, "permittivity_at_633_nm": {"ε1": -7.1, "ε2": 25}, "dip_in_reflectance": {"wavelength_nm": 400, "reflectance_percent": 56}, "interband_ε2": {"0.5 eV": 73, "0.75 eV": 69, "1 eV": 58, "1.25 eV": 41, "1.5 eV": 34, "2 eV": 25, "3 eV": 13, "5 eV": 5.4}, "plasmonic_quality_−ε1/ε2_at_633_nm": 0.28, "colour_CIELAB": {"L*": 83, "a*": -1, "b*": 0, "C*": 1}, "sunlight_absorbed_by_an_opaque_piece_percent": 34, "daylight_through_a_10_nm_film_percent": 17, "width_of_hyperbolic_range_eV": 0.0, "absorption_of_a_small_sphere_in_water_um2_per_um3": {"400 to 700 nm": 13, "700 to 1350 nm": 3.6}, "mean_interband_ε2_from_800_to_2500_nm": 54}, "ground_state": {"method": "r²SCAN", "program": "dft", "energy_above_hull_meV_per_atom": 81, "magnetic_order": "none"}, "notes_on_the_results": {"notes": ["The free electrons' plasma energy is 4.00 eV (4.1 across c and 3.7 along c). The mean ε₁ first rises through zero at 0.65 eV, but with an ε₂ of 73 that is too damped to count as a plasmon. The lowest zero that is sharp, or has little loss, is the plasmon at 13.40 eV.", "The mean ε₂ of the transitions between bands is already over 1 at 0.3 eV, the lowest energy that is looked at, so no onset is given. A clear window, in which it stays under 1 just above the plasmon, is looked for only where the plasmon lies under 5 eV.", "The absorption of a small sphere of it in water has no strong, clear peak between 0.5 and 5 eV, but rises to 90 μm² per μm³ by 5 eV. The sphere's plasmon needs ε₁ near −3.5 and a small ε₂.", "From 0.55 eV to 1.02 eV, ε₁ is negative for one polarisation and positive for another. But to count as hyperbolic it has to be larger in size than ε₂ in both, and no such range is 0.05 eV wide. Within that stretch it comes nearest at 0.87 eV, where ε is −12 + 69i across c and 12 + 68i along c."]}, "run_times": {"this_property": ["r²SCAN single point with independent-particle optics (7 atoms, 384 k-points, 192-point k-mesh for the optics, 109 bands, k·p interpolation between the k-points): 67 s on 4 vCPUs (AMD EPYC)."]}}